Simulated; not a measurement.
{"formula": "K3CeTm3S8", "space_group": "R-3m", "property": "refractive index and optical absorption", "method": {"name": "r²SCAN+rVV10 by independent particles, moved to HSE06's gap, without excitons, local fields, phonons or spin–orbit coupling", "program": "our DFT code", "known_error": "We have no test with 4f electrons held in the core, and in our tests on 54 other crystals with direct gaps over 1.2 eV, it missed the refractive index measured below the gap by 3% on average."}, "notes": ["The 4f electrons of Tm are held in the core, so every transition from or to them is missing, and the real crystal can absorb light below these onsets. r²SCAN+rVV10 misplaces the f levels of Ce, so the transitions from or to them are unreliable.", "The onsets share the error of HSE06's gap. In our three tests on gaps that end in an empty f level, HSE06 without spin–orbit coupling lay 0 to 1.1 eV above the measured optical gap.", "The remaining notes are on the crystal's structure and ground state.", "Tm is calculated as trivalent, with its 4f electrons held in the core, so their moment and levels are left out. Its PAW file is pslibrary's, regenerated with an added f projector that was set by agreement with VASP.", "r²SCAN leaves the 4f electron of trivalent Ce at the Fermi level, which can make an insulator a metal. A partly filled 4f shell has several states in r²SCAN, and a calculation can end in one that is up to 0.1 eV per atom above the lowest. Tm's empty 4f level may really lie below the conduction band, and narrow the gap.", "The gap in r²SCAN+rVV10 is typically 20 to 30% too narrow, by our tests."], "caution": "The crystal's structure or ground state is in some doubt; see the notes after the results.", "structure": {"cell": {"a": 7.919, "c": 21.996}, "sites": [["K", "9d", 0.5, 0, 0.5], ["Ce", "3a", 0, 0, 0], ["Tm", "9e", 0.5, 0, 0], ["S", "6c", 0, 0, 0.2668], ["S", "18h", 0.1654, 0.8346, 0.6004]], "relaxed_in": "r²SCAN+rVV10", "starting_structure": "a calculated one from the Alexandria database"}, "values": {"refractive_index_at_long_wavelengths": 2.16, "electronic_permittivity": 4.67, "refractive_index_at_589_nm": 2.29, "refractive_index_at_589_nm_by_polarisation": {"across c": 2.36, "along c": 2.12}, "birefringence_at_long_wavelengths": 0.173, "birefringence_at_589_nm": 0.243, "abbe_number": null, "onset_of_direct_absorption_at_1_per_μm_eV": 2.89, "onset_above_band_gap_eV": 0.36, "onset_of_direct_absorption_at_10_per_μm_eV": 3.16, "direct_absorption_at_589_nm_per_μm": 0, "efficiency_of_an_ideal_solar_cell_0.5_μm_thick_by_direct_absorption_percent": 6.5}, "ground_state": {"method": "r²SCAN+rVV10", "program": "our DFT code", "energy_above_hull_meV_per_atom": 31, "magnetic_order_without_the_4f_moments_of_Tm": "none"}, "notes_on_the_results": {"notes": ["Every transition is moved up by 1.13 eV, which makes the least direct gap 2.58 eV, as in HSE06. The band gap in HSE06 is 2.52 eV, and without phonons nothing is absorbed between the two.", "The transition across r²SCAN+rVV10's least direct gap, at Γ, is forbidden or nearly so: its Kane energy 2|p|²/m is under 0.01 eV. The first transition at that point whose mean Kane energy is 1 eV or more lies 1.90 eV higher.", "Direct absorption that is under 1 per μm, but can still matter in a thick piece, begins at the least direct gap of 2.58 eV.", "Some polarisation reaches 1 per μm at 2.88 eV, and at 2.96 eV all of them do, a spread of 0.08 eV. By axis, it is first reached at 2.88 eV across c and 2.96 eV along c.", "Up to 10 eV, the mean ε₂, smoothed by 0.1 eV, has peaks of 2.4 at 3.4 eV, 5.6 at 5.4 eV and 7.3 at 8.2 eV.", "The mean index rises by 0.1357 from 656 to 486 nm, for an Abbe number of 9.5, which doesn't count, since the crystal absorbs at or near those wavelengths.", "Sunlight (AM1.5G) offers 5.9 mA/cm² above the band gap of 2.52 eV, of which a film 500 nm thick on a mirror, with no reflection at its front, absorbs 3.2 by direct transitions. With only the radiative loss of a perfect absorber with that gap, a film's efficiency would be 6.5%.", "The remaining notes are on the crystal's structure and ground state.", "Its Ce comes out tetravalent, with no moment, which is doubtful in a compound without N, O, F or Cl: in our tests Ce was trivalent in all 30 such compounds that had a gap and a measured structure, though most of their formulas ask for that. So the real crystal, if it exists, may have moments on Ce, and then a narrower gap or none, whatever the method's usual error."]}, "run_times": {"this_property": ["Our DFT code, HSE06 single point with band energies (15 atoms, 50 k-points, bands at 3 k-points): 2.6 min on 16 vCPUs (Intel Xeon).", "Our DFT code, r²SCAN+rVV10 single point with independent-particle optics (15 atoms, 50 k-points, 159 bands, k·p interpolation between the k-points): 81 s on 4 vCPUs (Intel Xeon).", "Our DFT code, r²SCAN+rVV10 single point with independent-particle optics (15 atoms, 50 k-points, 1 k-point for the optics, 51 empty bands): 43 s on 4 vCPUs (Intel Xeon).", "Together these used 50 vCPU-minutes."]}}